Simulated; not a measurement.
{"series": "Fluorite oxides with 1 Mg on cation sites, 1 anion vacancy and 2 uncompensated anion vacancies, in a cell of 32 formula units, stress-free", "what_changes": "the host", "about": "These values are gathered from the members' own records, and the series may have further members that aren't given here. A pair of members is compared in the methods that have both. The methods disagree on it if two put it in opposite orders, each by more than any stated margin, and it's otherwise too close to tell if one is within that margin. Signs are counted likewise. A percentage is null where the mean size is within the margin. Agreement between methods doesn't show that they're right.", "quantities": [{"quantity": "the monoclinic (P2₁/c) phase's energy over the polar phase's, in meV per formula unit", "methods_and_checks": ["DFT, from structures that the learned potential PET-MAD proposed. Each semilocal functional has its own relaxations, and any other method is a single point on those of r²SCAN+rVV10. The nearest checks against measurements follow, for r²SCAN+rVV10. The tetragonal phase's energy over the monoclinic's at 0 K, against the heats of that change in hot HfO2 and ZrO2: 28% too high on 2 values (mark 30%); the change is 98% off. This missed our marks. Whether the dopants with which one lab found a high remanent polarisation (Y, La, Sr, Ba, Nd, Sm and Er) favour polar over monoclinic HfO2, at 6.25%, more than those with a low one (Al, Ga, In, Mg, Co and Ni): 42 of 42 pairs go the right way. This met our marks. The order within either group wasn't tested. Which way HfO2's phases move with more Y, Sr, Ba, Mg or Ce, against experiment: 5 of 6 go the right way. This met our marks. The wrong one is Mg's."], "members": [{"member": "Hf0.5Zr0.5O2", "r²SCAN+rVV10": -23.0, "r²SCAN": -39.2, "PBEsol": -38.1, "LDA": -26.1, "HSE06": -49.3}, {"member": "HfO2", "r²SCAN+rVV10": -32.4, "r²SCAN": -47.7, "PBEsol": -46.1, "LDA": -36.2, "HSE06": -55.4}, {"member": "ZrO2", "r²SCAN+rVV10": -25.2, "r²SCAN": -41.4, "PBEsol": -41.4, "LDA": -28.7, "HSE06": -53.9}], "agreement": {"margin": 2.0, "all methods": {"on_each_member's_sign": {"agree": 3, "disagree": 0}, "on_each_pair's_order": {"agree": 2, "disagree": 0, "too_close_to_tell": 1}}, "r²SCAN against r²SCAN+rVV10": {"on_each_member's_sign": {"agree": 3, "disagree": 0}, "on_each_pair's_order": {"agree": 3, "disagree": 0}, "mean_difference": -15.9, "mean_absolute_difference_as_percent_of_the_mean_size": 59.2, "mean_absolute_difference_in_changes_between_members_as_percent_of_their_mean_size": 9.6}, "PBEsol against r²SCAN+rVV10": {"on_each_member's_sign": {"agree": 3, "disagree": 0}, "on_each_pair's_order": {"agree": 3, "disagree": 0}, "mean_difference": -15.0, "mean_absolute_difference_as_percent_of_the_mean_size": 55.8, "mean_absolute_difference_in_changes_between_members_as_percent_of_their_mean_size": 26.6}, "LDA against r²SCAN+rVV10": {"on_each_member's_sign": {"agree": 3, "disagree": 0}, "on_each_pair's_order": {"agree": 3, "disagree": 0}, "mean_difference": -3.47, "mean_absolute_difference_as_percent_of_the_mean_size": 12.9, "mean_absolute_difference_in_changes_between_members_as_percent_of_their_mean_size": 7.4}, "HSE06 against r²SCAN+rVV10": {"on_each_member's_sign": {"agree": 3, "disagree": 0}, "on_each_pair's_order": {"agree": 2, "disagree": 0, "too_close_to_tell": 1}, "mean_difference": -26.0, "mean_absolute_difference_as_percent_of_the_mean_size": 96.8, "mean_absolute_difference_in_changes_between_members_as_percent_of_their_mean_size": 60.6}}}, {"quantity": "the tetragonal (P4₂/nmc) phase's energy over the polar phase's, in meV per formula unit", "methods_and_checks": ["DFT, from structures that the learned potential PET-MAD proposed. Each semilocal functional has its own relaxations, and any other method is a single point on those of r²SCAN+rVV10. The nearest checks against measurements follow, for r²SCAN+rVV10. The tetragonal phase's energy over the monoclinic's at 0 K, against the heats of that change in hot HfO2 and ZrO2: 28% too high on 2 values (mark 30%); the change is 98% off. This missed our marks. Whether the dopants with which one lab found a high remanent polarisation (Y, La, Sr, Ba, Nd, Sm and Er) favour polar over monoclinic HfO2, at 6.25%, more than those with a low one (Al, Ga, In, Mg, Co and Ni): 42 of 42 pairs go the right way. This met our marks. The order within either group wasn't tested. Which way HfO2's phases move with more Y, Sr, Ba, Mg or Ce, against experiment: 5 of 6 go the right way. This met our marks. The wrong one is Mg's."], "members": [{"member": "Hf0.5Zr0.5O2", "note": "Its own record lists a doubt. The cell that is listed as tetragonal is so only on average. It has distorted with the cell's own period, and only 41% of the Hf and Zr that could have eight bonds keep them. An undistorted tetragonal phase would lie higher.", "r²SCAN+rVV10": 27.0, "r²SCAN": 28.5, "PBEsol": 24.1, "LDA": 17.0, "HSE06": 28.0}, {"member": "HfO2", "note": "Its own record lists a doubt. The cell that is listed as tetragonal is so only on average. It has distorted with the cell's own period, and only 36% of the Hf and Zr that could have eight bonds keep them. An undistorted tetragonal phase would lie higher.", "r²SCAN+rVV10": 46.8, "r²SCAN": 47.4, "PBEsol": 42.4, "LDA": 37.5, "HSE06": 43.9}, {"member": "ZrO2", "r²SCAN+rVV10": 10.0, "r²SCAN": 14.3, "PBEsol": 9.9, "LDA": -5.9, "HSE06": 15.5}], "agreement": {"margin": 2.0, "all methods": {"on_each_member's_sign": {"agree": 2, "disagree": 1}, "on_each_pair's_order": {"agree": 3, "disagree": 0}}, "r²SCAN against r²SCAN+rVV10": {"on_each_member's_sign": {"agree": 3, "disagree": 0}, "on_each_pair's_order": {"agree": 3, "disagree": 0}, "mean_difference": 2.13, "mean_absolute_difference_as_percent_of_the_mean_size": 7.6, "mean_absolute_difference_in_changes_between_members_as_percent_of_their_mean_size": 10.1}, "PBEsol against r²SCAN+rVV10": {"on_each_member's_sign": {"agree": 3, "disagree": 0}, "on_each_pair's_order": {"agree": 3, "disagree": 0}, "mean_difference": -2.47, "mean_absolute_difference_as_percent_of_the_mean_size": 8.8, "mean_absolute_difference_in_changes_between_members_as_percent_of_their_mean_size": 11.7}, "LDA against r²SCAN+rVV10": {"on_each_member's_sign": {"agree": 2, "disagree": 1}, "on_each_pair's_order": {"agree": 3, "disagree": 0}, "mean_difference": -11.7, "mean_absolute_difference_as_percent_of_the_mean_size": 42.0, "mean_absolute_difference_in_changes_between_members_as_percent_of_their_mean_size": 17.9}, "HSE06 against r²SCAN+rVV10": {"on_each_member's_sign": {"agree": 3, "disagree": 0}, "on_each_pair's_order": {"agree": 3, "disagree": 0}, "mean_difference": 1.2, "mean_absolute_difference_as_percent_of_the_mean_size": 11.2, "mean_absolute_difference_in_changes_between_members_as_percent_of_their_mean_size": 22.8}}}, {"quantity": "the polar phase's gap, in eV", "methods_and_checks": ["DFT, from structures that the learned potential PET-MAD proposed. Each semilocal functional has its own relaxations, and any other method is a single point on those of r²SCAN+rVV10. The gap counts a defect's level. The nearest checks against measurements follow. The HSE06 gap, against a film of Hf0.5Zr0.5O2: 6% too high on 1 value (mark 10%). This met our marks."], "members": [{"member": "Hf0.5Zr0.5O2", "r²SCAN+rVV10": 1.72, "r²SCAN": 1.71, "PBEsol": 1.38, "LDA": 1.34, "HSE06": 2.37}, {"member": "HfO2", "r²SCAN+rVV10": 1.83, "r²SCAN": 1.88, "PBEsol": 1.54, "LDA": 1.46, "HSE06": 2.47}, {"member": "ZrO2", "r²SCAN+rVV10": 1.56, "r²SCAN": 1.57, "PBEsol": 1.23, "LDA": 1.18, "HSE06": 2.22}], "agreement": {"margin": 0.03, "all methods": {"on_each_member's_sign": {"agree": 3, "disagree": 0}, "on_each_pair's_order": {"agree": 3, "disagree": 0}}, "r²SCAN against r²SCAN+rVV10": {"on_each_member's_sign": {"agree": 3, "disagree": 0}, "on_each_pair's_order": {"agree": 3, "disagree": 0}, "mean_difference": 0.0167, "mean_absolute_difference_as_percent_of_the_mean_size": 1.4, "mean_absolute_difference_in_changes_between_members_as_percent_of_their_mean_size": 22.2}, "PBEsol against r²SCAN+rVV10": {"on_each_member's_sign": {"agree": 3, "disagree": 0}, "on_each_pair's_order": {"agree": 3, "disagree": 0}, "mean_difference": -0.32, "mean_absolute_difference_as_percent_of_the_mean_size": 18.8, "mean_absolute_difference_in_changes_between_members_as_percent_of_their_mean_size": 18.5}, "LDA against r²SCAN+rVV10": {"on_each_member's_sign": {"agree": 3, "disagree": 0}, "on_each_pair's_order": {"agree": 3, "disagree": 0}, "mean_difference": -0.377, "mean_absolute_difference_as_percent_of_the_mean_size": 22.1, "mean_absolute_difference_in_changes_between_members_as_percent_of_their_mean_size": 3.7}, "HSE06 against r²SCAN+rVV10": {"on_each_member's_sign": {"agree": 3, "disagree": 0}, "on_each_pair's_order": {"agree": 3, "disagree": 0}, "mean_difference": 0.65, "mean_absolute_difference_as_percent_of_the_mean_size": 38.2, "mean_absolute_difference_in_changes_between_members_as_percent_of_their_mean_size": 7.4}}}, {"quantity": "the barrier to uniform reversal by the tetragonal structure, in meV per formula unit", "methods_and_checks": ["DFT, from structures that the learned potential PET-MAD proposed. Each semilocal functional has its own relaxations, and any other method is a single point on those of r²SCAN+rVV10. A barrier is its top over the starting state, so it leaves out the larger climb from any lower structure on the way. Barriers have no measured values. The nearest checks against measurements follow, for r²SCAN+rVV10. The steepest slope of a uniform reversal's energy against its polarisation, on the route where it's least, against the coercive fields along c of (111) HfO2 films with Ce, Y or Zr: 7.7 times as large on 5 values (mark 50%). This missed our marks. Films switch by nuclei and moving walls."], "members": [{"member": "Hf0.5Zr0.5O2", "r²SCAN+rVV10": 59.2, "r²SCAN": 56.6, "PBEsol": 57.7, "LDA": 56.1, "HSE06": 55.4}, {"member": "HfO2", "note": "Its own record lists a doubt. In PBEsol the band by the tetragonal structure settled on another way than in r²SCAN+rVV10, so its top (73.0 meV per formula unit) isn't counted as this route's barrier.", "r²SCAN+rVV10": 66.2, "r²SCAN": 71.2, "LDA": 62.2, "HSE06": 61.5}, {"member": "ZrO2", "r²SCAN+rVV10": 42.5, "r²SCAN": 41.3, "PBEsol": 41.3, "LDA": 40.4, "HSE06": 40.3}], "agreement": {"margin": 2.0, "all methods": {"on_each_member's_sign": {"agree": 3, "disagree": 0}, "on_each_pair's_order": {"agree": 3, "disagree": 0}}, "r²SCAN against r²SCAN+rVV10": {"on_each_member's_sign": {"agree": 3, "disagree": 0}, "on_each_pair's_order": {"agree": 3, "disagree": 0}, "mean_difference": 0.4, "mean_absolute_difference_as_percent_of_the_mean_size": 5.2, "mean_absolute_difference_in_changes_between_members_as_percent_of_their_mean_size": 32.1}, "LDA against r²SCAN+rVV10": {"on_each_member's_sign": {"agree": 3, "disagree": 0}, "on_each_pair's_order": {"agree": 3, "disagree": 0}, "mean_difference": -3.07, "mean_absolute_difference_as_percent_of_the_mean_size": 5.5, "mean_absolute_difference_in_changes_between_members_as_percent_of_their_mean_size": 8.0}, "HSE06 against r²SCAN+rVV10": {"on_each_member's_sign": {"agree": 3, "disagree": 0}, "on_each_pair's_order": {"agree": 3, "disagree": 0}, "mean_difference": -3.57, "mean_absolute_difference_as_percent_of_the_mean_size": 6.4, "mean_absolute_difference_in_changes_between_members_as_percent_of_their_mean_size": 10.5}, "PBEsol against r²SCAN+rVV10": {"on_each_member's_sign": {"agree": 2, "disagree": 0}, "on_each_pair's_order": {"agree": 1, "disagree": 0}, "mean_difference": -1.35, "mean_absolute_difference_as_percent_of_the_mean_size": 2.7, "mean_absolute_difference_in_changes_between_members_as_percent_of_their_mean_size": 1.8}}}, {"quantity": "the barrier to uniform reversal across the cation planes, in meV per formula unit", "methods_and_checks": ["DFT, from structures that the learned potential PET-MAD proposed. Each semilocal functional has its own relaxations, and any other method is a single point on those of r²SCAN+rVV10. A barrier is its top over the starting state, so it leaves out the larger climb from any lower structure on the way. Barriers have no measured values. The nearest checks against measurements follow, for r²SCAN+rVV10. The steepest slope of a uniform reversal's energy against its polarisation, on the route where it's least, against the coercive fields along c of (111) HfO2 films with Ce, Y or Zr: 7.7 times as large on 5 values (mark 50%). This missed our marks. Films switch by nuclei and moving walls."], "members": [{"member": "Hf0.5Zr0.5O2", "r²SCAN+rVV10": 139.1, "r²SCAN": 152.3, "PBEsol": 138.3, "LDA": 132.0, "HSE06": 169.8}, {"member": "HfO2", "r²SCAN+rVV10": 157.9, "r²SCAN": 172.3, "PBEsol": 156.9, "LDA": 149.5, "HSE06": 189.2}, {"member": "ZrO2", "r²SCAN+rVV10": 118.8, "r²SCAN": 132.0, "PBEsol": 120.1, "LDA": 113.3, "HSE06": 152.2}], "agreement": {"margin": 2.0, "all methods": {"on_each_member's_sign": {"agree": 3, "disagree": 0}, "on_each_pair's_order": {"agree": 3, "disagree": 0}}, "r²SCAN against r²SCAN+rVV10": {"on_each_member's_sign": {"agree": 3, "disagree": 0}, "on_each_pair's_order": {"agree": 3, "disagree": 0}, "mean_difference": 13.6, "mean_absolute_difference_as_percent_of_the_mean_size": 9.8, "mean_absolute_difference_in_changes_between_members_as_percent_of_their_mean_size": 3.1}, "PBEsol against r²SCAN+rVV10": {"on_each_member's_sign": {"agree": 3, "disagree": 0}, "on_each_pair's_order": {"agree": 3, "disagree": 0}, "mean_difference": -0.167, "mean_absolute_difference_as_percent_of_the_mean_size": 0.7, "mean_absolute_difference_in_changes_between_members_as_percent_of_their_mean_size": 5.9}, "LDA against r²SCAN+rVV10": {"on_each_member's_sign": {"agree": 3, "disagree": 0}, "on_each_pair's_order": {"agree": 3, "disagree": 0}, "mean_difference": -7.0, "mean_absolute_difference_as_percent_of_the_mean_size": 5.1, "mean_absolute_difference_in_changes_between_members_as_percent_of_their_mean_size": 7.4}, "HSE06 against r²SCAN+rVV10": {"on_each_member's_sign": {"agree": 3, "disagree": 0}, "on_each_pair's_order": {"agree": 3, "disagree": 0}, "mean_difference": 31.8, "mean_absolute_difference_as_percent_of_the_mean_size": 22.9, "mean_absolute_difference_in_changes_between_members_as_percent_of_their_mean_size": 6.9}}}, {"quantity": "the polarisation that reverses by the tetragonal structure, in μC/cm²", "methods_and_checks": ["DFT, from structures that the learned potential PET-MAD proposed. Each semilocal functional has its own relaxations, and any other method is a single point on those of r²SCAN+rVV10. The nearest checks against measurements follow, for r²SCAN+rVV10. The polarisation by the tetragonal route, against spontaneous ones inferred from Y-doped HfO2 films: 12% off on 3 values (mark 20%). This met our marks. That polarisation, against √3 times the remanent one of (111) HfO2 films with Ce, Y or Zr: 2.1 times as large on 5 values (mark 20%); the changes are 46% off; 2 of 2 go the right way. This missed our marks. A remanent value counts only the part of a film that is polar and switches."], "members": [{"member": "Hf0.5Zr0.5O2", "r²SCAN+rVV10": 49.9, "r²SCAN": 48.1, "PBEsol": 50.8, "LDA": 52.7}, {"member": "HfO2", "r²SCAN+rVV10": 49.4, "r²SCAN": 47.6, "PBEsol": 50.1, "LDA": 52.4}, {"member": "ZrO2", "r²SCAN+rVV10": 49.7, "r²SCAN": 47.7, "PBEsol": 50.6, "LDA": 52.2}], "agreement": {"margin": 0.3, "all methods": {"on_each_member's_sign": {"agree": 3, "disagree": 0}, "on_each_pair's_order": {"agree": 0, "disagree": 0, "too_close_to_tell": 3}}, "r²SCAN against r²SCAN+rVV10": {"on_each_member's_sign": {"agree": 3, "disagree": 0}, "on_each_pair's_order": {"agree": 1, "disagree": 0, "too_close_to_tell": 2}, "mean_difference": -1.87, "mean_absolute_difference_as_percent_of_the_mean_size": 3.8, "mean_absolute_difference_in_changes_between_members_as_percent_of_their_mean_size": 40.0}, "PBEsol against r²SCAN+rVV10": {"on_each_member's_sign": {"agree": 3, "disagree": 0}, "on_each_pair's_order": {"agree": 1, "disagree": 0, "too_close_to_tell": 2}, "mean_difference": 0.833, "mean_absolute_difference_as_percent_of_the_mean_size": 1.7, "mean_absolute_difference_in_changes_between_members_as_percent_of_their_mean_size": 40.0}, "LDA against r²SCAN+rVV10": {"on_each_member's_sign": {"agree": 3, "disagree": 0}, "on_each_pair's_order": {"agree": 0, "disagree": 0, "too_close_to_tell": 3}, "mean_difference": 2.77, "mean_absolute_difference_as_percent_of_the_mean_size": 5.6, "mean_absolute_difference_in_changes_between_members_as_percent_of_their_mean_size": 100.0}}}, {"quantity": "the polarisation that reverses across the cation planes, in μC/cm²", "methods_and_checks": ["DFT, from structures that the learned potential PET-MAD proposed. Each semilocal functional has its own relaxations, and any other method is a single point on those of r²SCAN+rVV10. The nearest checks against measurements follow, for r²SCAN+rVV10. The polarisation by the tetragonal route, against spontaneous ones inferred from Y-doped HfO2 films: 12% off on 3 values (mark 20%). This met our marks. That polarisation, against √3 times the remanent one of (111) HfO2 films with Ce, Y or Zr: 2.1 times as large on 5 values (mark 20%); the changes are 46% off; 2 of 2 go the right way. This missed our marks. A remanent value counts only the part of a film that is polar and switches."], "members": [{"member": "Hf0.5Zr0.5O2", "r²SCAN+rVV10": 66.7, "r²SCAN": 67.9, "PBEsol": 66.3, "LDA": 66.3}, {"member": "HfO2", "r²SCAN+rVV10": 66.7, "r²SCAN": 68.0, "PBEsol": 66.3, "LDA": 65.9}, {"member": "ZrO2", "r²SCAN+rVV10": 65.9, "r²SCAN": 67.3, "PBEsol": 65.7, "LDA": 65.9}], "agreement": {"margin": 0.3, "all methods": {"on_each_member's_sign": {"agree": 3, "disagree": 0}, "on_each_pair's_order": {"agree": 1, "disagree": 0, "too_close_to_tell": 2}}, "r²SCAN against r²SCAN+rVV10": {"on_each_member's_sign": {"agree": 3, "disagree": 0}, "on_each_pair's_order": {"agree": 2, "disagree": 0, "too_close_to_tell": 1}, "mean_difference": 1.3, "mean_absolute_difference_as_percent_of_the_mean_size": 2.0, "mean_absolute_difference_in_changes_between_members_as_percent_of_their_mean_size": 25.0}, "PBEsol against r²SCAN+rVV10": {"on_each_member's_sign": {"agree": 3, "disagree": 0}, "on_each_pair's_order": {"agree": 2, "disagree": 0, "too_close_to_tell": 1}, "mean_difference": -0.333, "mean_absolute_difference_as_percent_of_the_mean_size": 0.5, "mean_absolute_difference_in_changes_between_members_as_percent_of_their_mean_size": 25.0}, "LDA against r²SCAN+rVV10": {"on_each_member's_sign": {"agree": 3, "disagree": 0}, "on_each_pair's_order": {"agree": 1, "disagree": 0, "too_close_to_tell": 2}, "mean_difference": -0.4, "mean_absolute_difference_as_percent_of_the_mean_size": 0.6, "mean_absolute_difference_in_changes_between_members_as_percent_of_their_mean_size": 100.0}}}]}